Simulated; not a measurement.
{"formula": "Ba6SrZr(BO3)6", "space_group": "R-3", "property": "lattice thermal conductivity", "of": {"temperature_K": 600}, "method": {"name": "the phonons' Boltzmann equation with three-phonon, four-phonon and isotope scattering, and wave-like tunnelling between branches, on forces from r²SCAN", "program": "The DFT code, phono3py 4.13 and FourPhonon 1.3, with our own scripts for the force constants", "known_error": "In our test of r²SCAN near 300 K on 7 crystals with such strongly damped phonons, it was typically a factor of 1.4 from the measured value, and mostly too low."}, "notes": ["Ba and Sr are ordered here on sites with like surroundings, over which a real sample may mix them at random. The conductivity is the ordered model's. Scattering by disorder is left out, so the disordered alloy's may be several times lower, above all where it mixes unlike masses.", "The conductivity is a mean over directions, for the perfect lattice as it is at 0 K, whether or not that survives to this temperature.", "The force constants were fitted to the forces in 48 randomly displaced supercells, with Born charges found by perturbation theory with r²SCAN.", "The strongest bonds set the cubic forces' share, which says little of a loosely held atom.", "The carriers' medians are weighted by the heat that each mode carries, and that of the free path needn't be the product of the other two. These medians follow whichever modes still carry the heat, so more scattering can raise them.", "Branches are counted from the lowest at each wavevector.", "The phonons' mesh has 135 wavevectors, and a listed mode's share of the heat is that of all its equivalent wavevectors together. The modes nearest Γ also stand for the longer waves that the mesh misses, so their shares, and those of the lowest frequencies, depend on the mesh. The four-phonon rates are sampled at random, so the lifetime and share of a mode that is scattered mostly that way can be far off.", "Tunnelling between branches is in the conductivity, and is left out of the shares of the heat and of the medians.", "The grains' walls are taken to scatter every phonon. The values by axis within one grain have the bulk crystal's tunnelling.", "Wavevectors q are in the reciprocal axes of the conventional cell.", "The remaining notes are on the crystal's structure and ground state.", "The gap in r²SCAN is typically 20 to 30% too narrow, by our tests."], "caution": "Some of these results are doubtful; see the notes after them.", "structure": {"cell": {"a": 12.982, "c": 9.627}, "sites": [["Ba", "18f", 0.0371, 0.4678, 0.3092], ["Sr", "3a", 0, 0, 0], ["Zr", "3b", 0, 0, 0.5], ["B", "18f", 0.0596, 0.1925, 0.2433], ["O", "18f", 0.0092, 0.2575, 0.1995], ["O", "18f", 0.0377, 0.8692, 0.1605], ["O", "18f", 0.0423, 0.1517, 0.3822]], "relaxed_in": "r²SCAN", "starting_structure": "a calculated one from the Materials Cloud three-dimensional crystals database, as copied in the data set Massive Atomic Diversity"}, "values": {"conductivity_W_per_m_K": 0.95, "conductivity_by_axis_W_per_m_K": {"a": 0.9, "b": 0.9, "c": 1.1}, "isotopically_pure_conductivity_W_per_m_K": 0.96, "conductivity_in_100_nm_grains_W_per_m_K": 0.88, "conductivity_by_axis_within_one_100_nm_grain_W_per_m_K": {"a": 0.84, "b": 0.84, "c": 0.98}, "frequency_below_which_heat_is_carried_in_100_nm_grains_cm-1": {"50%": 43, "90%": 153}, "percent_of_heat_by_the_lowest_three_branches_in_100_nm_grains": 77, "lattice_thermal_diffusivity_mm2_per_s": 0.39, "isochoric_heat_capacity_MJ_per_m3_K": 2.47, "heat_carriers": {"median_free_path_nm": 10, "median_speed_km_per_s": 2.3, "median_lifetime_ps": 3.9, "percent_of_heat_capacity_that_carries_half_the_heat": 0.37}, "frequency_below_which_heat_is_carried_cm-1": {"50%": 40, "90%": 128}, "percent_of_heat_by_frequency_cm-1": {"0 to 50": 72, "50 to 100": 15, "100 to 150": 5, "150 to 200": 2, "200 to 250": 1, "250 to 300": 1, "over 300": 4}, "percent_of_heat_by_branch": {"1": 31, "2": 31, "3": 18, "4": 1, "5": 1, "6": 0, "7 to 96": 19}, "modes_that_carry_the_most_heat": [{"branch": 2, "at": "q = (1/3, 0, 0)", "equivalent_wavevectors": 6, "frequency_cm-1": 28, "speed_km_per_s": 2.7, "lifetime_ps": 6.9, "percent_of_heat": 7.9}, {"branch": 3, "at": "q = (1/3, 0, 0)", "equivalent_wavevectors": 6, "frequency_cm-1": 44, "speed_km_per_s": 3.8, "lifetime_ps": 3.4, "percent_of_heat": 7.5}, {"branch": 1, "at": "q = (1/3, 0, 0)", "equivalent_wavevectors": 6, "frequency_cm-1": 24, "speed_km_per_s": 2.3, "lifetime_ps": 8.7, "percent_of_heat": 7.4}, {"branch": 2, "at": "q = (0, 1/3, 1/5)", "equivalent_wavevectors": 6, "frequency_cm-1": 31, "speed_km_per_s": 2.4, "lifetime_ps": 9.7, "percent_of_heat": 6.7}, {"branch": 3, "at": "q = (0, 0, 1/5)", "equivalent_wavevectors": 2, "frequency_cm-1": 37, "speed_km_per_s": 4.9, "lifetime_ps": 6.8, "percent_of_heat": 5.6}, {"branch": 1, "at": "q = (0, 1/3, 1/5)", "equivalent_wavevectors": 6, "frequency_cm-1": 29, "speed_km_per_s": 2.3, "lifetime_ps": 8.7, "percent_of_heat": 5.6}, {"branch": 1, "at": "q = (1/3, 0, 1/5)", "equivalent_wavevectors": 6, "frequency_cm-1": 31, "speed_km_per_s": 2.3, "lifetime_ps": 6.2, "percent_of_heat": 4.0}, {"branch": 2, "at": "q = (1/3, 0, 1/5)", "equivalent_wavevectors": 6, "frequency_cm-1": 32, "speed_km_per_s": 2.6, "lifetime_ps": 3.9, "percent_of_heat": 3.2}], "heat_capacity_weighted_anharmonic_linewidth_percent_of_frequency": 6.6, "cubic_forces_at_classical_thermal_displacements_percent_of_harmonic": 20, "four_phonon_percent_of_heat_carrying_phonons_scattering": 17, "tunnelling_percent_of_conductivity": 46}, "ground_state": {"method": "r²SCAN", "program": "dft", "energy_above_hull_meV_per_atom": 0, "magnetic_order": "none"}, "notes_on_the_results": {"notes": ["The conductivity would be 12% higher without four-phonon scattering, and unchanged in the relaxation-time approximation.", "Our own correction for the longest sound waves, which phono3py's mesh samples poorly, gives 12% of the conductivity.", "Tunnelling isn't calculated again for the mean values without four-phonon scattering, with one isotope of each element and in grains, but is held at 0.44 W/(m K).", "By the fitted force constants, the lowest optical mode at Γ is 68 cm⁻¹, moving the atoms mostly perpendicular to c, with 93% of its kinetic energy on Ba; and the lowest mode of the waves that double the cell, at q = (1/2, 0, 1/2), is 45 cm⁻¹, with 75% of its kinetic energy on Ba and 14% on O.", "At 600 K its phonons are strongly damped. Heat then also shifts their frequencies, which is left out, and can change the value by a third or more.", "A separate calculation of its harmonic spectrum, by frozen waves, found no imaginary mode at its own wavevectors."]}, "run_times": {"this_property": ["Drawing of randomly displaced supercells: 4 s on 4 vCPUs (AMD EPYC).", "r²SCAN single point, 52 runs: from 9 s (128 atoms, 2 k-points) to 69 s (160 atoms, 2×2×2 k-mesh) on 16 vCPUs (AMD EPYC), summing to 19 min.", "r²SCAN DFPT permittivity and Born charges with their ground state (32 atoms, 3×3×3 k-mesh, further k-points of its own for the field's response): 21 s on 16 vCPUs (AMD EPYC).", "phono3py and FourPhonon, phonon Boltzmann transport with three-phonon scattering and randomly sampled four-phonon processes, after a fit of force constants to given forces (32 atoms, 135 three-phonon q-points): 6.0 min on 16 vCPUs (AMD EPYC).", "Together these used 6.9 vCPU-hours."]}}